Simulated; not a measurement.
{"formula": "BaMg2Ag", "space_group": "Cmcm", "property": "relaxed structure and formation energy", "method": {"name": "r²SCAN", "program": "dft", "known_error": "On alloys and other crystals with few anions or none in our tests, it missed measured formation enthalpies by 0.05 eV per atom and volumes by 1.5% on average. Its competing phases and elements may have used any of our builds. Put on one zero, their energies agreed within 0.13 meV per atom in nine of ten, but about one magnetic run in fifty ended in another state."}, "notes": ["A learned potential took the relaxation's first steps, and DFT finished it. No distortion of lower symmetry was looked for, except any that an order of spins or orbitals brings, so the crystal may be unstable against one.", "The hull is built from a list of measured and predicted phases of these elements, in the same method. Most of those were relaxed by a learned potential and then loosely by DFT, which in a few left the potential's cell as it was.", "In our tests the cohesive energies of 22 transition metals missed by 0.4 eV per atom on average, and a compound carries its elements' errors in proportion.", "The states at the Fermi level are averaged over about 0.1 eV.", "The formation energy is relative to bcc Ba, hcp Mg and fcc Ag.", "Our list of phases has no other structure of this formula, so none was compared."], "values": {"formation_energy_eV_per_atom": -0.191, "energy_above_hull_meV_per_atom": 0, "cohesive_energy_eV_per_atom": 2.27, "band_gap_eV": 0.0, "states_at_fermi_level_per_eV_per_atom": 0.58, "unenhanced_sommerfeld_coefficient_mJ_per_K2_per_mol_of_atoms": 1.36, "density_g_per_cm3": 4.14, "volume_Å3_per_atom": 29.47, "magnetic_order": "none", "dimensions_of_bonding": 3, "is_polar": false, "nearest_neighbours_Å": {"Mg–Ag": 2.92, "Ba–Ag": 3.29}, "neighbours": {"Ba": "3 Ag (1 at 3.29 and 2 at 3.52 Å) and 10 Mg (2 at 3.71, 4 at 3.80 and 4 at 3.85 Å)", "Mg": "3 Ag at 2.92 Å, 3 Mg (2 at 3.18 and 1 at 3.24 Å) and 5 Ba (1 at 3.71, 2 at 3.80 and 2 at 3.85 Å)", "Ag": "6 Mg at 2.92 Å and 3 Ba (1 at 3.29 and 2 at 3.52 Å)"}, "lowest_mixture_of_other_formulas": [{"formula": "BaMg4Ag2", "space_group": "P4_2/mnm", "share_of_atoms": 0.583, "formation_energy_eV_per_atom": -0.191, "structure_is_from": "Alexandria"}, {"formula": "BaMg2", "space_group": "P6_3/mmc", "share_of_atoms": 0.25, "formation_energy_eV_per_atom": -0.097, "structure_is_from": "the Materials Project"}, {"formula": "BaAg", "space_group": "Pnma", "share_of_atoms": 0.167, "formation_energy_eV_per_atom": -0.267, "structure_is_from": "the Materials Project"}], "energy_above_that_mixture_meV_per_atom": -11}, "structure": {"cell": {"a": 4.65, "b": 11.877, "c": 8.538}, "sites": [["Ba", "4c", 0, 0.0494, 0.25], ["Mg", "8f", 0, 0.3305, 0.0604], ["Ag", "4c", 0, 0.7723, 0.25]], "relaxed_in": "r²SCAN", "before_relaxation": {"source": "a calculated one from the Alexandria database", "space_group": "Cmcm", "cell": {"a": 4.666, "b": 11.995, "c": 8.503}, "sites": [["Ba", "4c", 0, 0.0513, 0.25], ["Mg", "8f", 0, 0.3336, 0.0595], ["Ag", "4c", 0, 0.7725, 0.25]]}}, "notes_on_the_results": {"notes": ["The relaxed crystal is itself among the listed phases, one from Alexandria.", "No moments survive from a start with parallel spins."]}, "run_times": {"relaxation_and_ground_state": ["The learned potential PET-MAD, first guess at the structure, which DFT may not use (8 atoms): 11 s on 4 vCPUs (AMD EPYC).", "r²SCAN single point, 4 runs (8 atoms): from 10 s (144 k-points, light settings) to 28 s (432 k-points) on 4 vCPUs (AMD EPYC), summing to 69 s.", "r²SCAN relaxation, 2 runs (8 atoms): 10 s (192 k-points, 5 steps) and 12 s (432 k-points, 4 steps) on 16 vCPUs (AMD EPYC).", "r²SCAN single point with band energies (8 atoms, 240 k-points, bands at 168 k-points): 13 s on 16 vCPUs (AMD EPYC).", "Together these used 15 vCPU-minutes."]}}